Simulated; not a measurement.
{"formula": "V2MoO6", "space_group": "P4_2/mnm", "property": "Raman spectrum", "method": {"name": "harmonic modes at Γ, from force constants by displacements in r²SCAN+U", "program": "The DFT code, with our own scripts for the modes and their symmetries", "known_error": "In our tests on 8 metals, half of 23 measured Raman lines were met within 2.1%, but three were 13 to 15% off; none of those crystals had an imaginary mode at Γ."}, "notes": ["Only a few kinds of bond are examined in naming a mode's motion, so it may also stretch others.", "The lines' areas aren't calculated.", "The magnetic order has less symmetry than the atoms, and the modes are averaged over its domains, so any splitting that it causes is left out.", "Scattering by magnons is left out.", "A negative frequency is an imaginary one.", "The k-points can move a metal's low modes far: in our tests a denser mesh raised one by half in one metal, and made a large imaginary one real in another.", "The remaining notes are on the crystal's structure and ground state.", "r²SCAN+U can choose the wrong magnetic order, or give one to a crystal that really has none.", "A U can give moments to a compound with one d electron that really has none, as it does the metal SrVO₃, and VO₂, whose ions really pair."], "caution": "Some of these results are doubtful; see the notes after them.", "values": {"lines_allowed_by_symmetry": 16, "strongest_line_cm-1": null, "strongest_line_percent_of_area": null, "strongest_line_efficiency_1e-9_per_cm_per_sr": null, "total_efficiency_1e-9_per_cm_per_sr": null, "lines": [{"frequency_cm-1": -331, "symmetry": "Eg", "kinetic_energy_and_motion": "V 56%, O 44%; stretches V–O"}, {"frequency_cm-1": 161, "symmetry": "B1g", "kinetic_energy_and_motion": "O 100%"}, {"frequency_cm-1": 197, "symmetry": "Eg", "kinetic_energy_and_motion": "V 67%, O 33%"}, {"frequency_cm-1": 226, "symmetry": "B2g", "kinetic_energy_and_motion": "O 53%, V 47%; stretches V–O"}, {"frequency_cm-1": 323, "symmetry": "Eg", "kinetic_energy_and_motion": "V 53%, O 47%"}, {"frequency_cm-1": 343, "symmetry": "B2g", "kinetic_energy_and_motion": "V 51%, O 49%"}, {"frequency_cm-1": 348, "symmetry": "A1g", "kinetic_energy_and_motion": "V 98%; stretches V–O"}, {"frequency_cm-1": 380, "symmetry": "B1g", "kinetic_energy_and_motion": "O 100%"}, {"frequency_cm-1": 394, "symmetry": "Eg", "kinetic_energy_and_motion": "O 85%; stretches V–O"}, {"frequency_cm-1": 460, "symmetry": "A1g", "kinetic_energy_and_motion": "O 100%; stretches V–O"}, {"frequency_cm-1": 463, "symmetry": "Eg", "kinetic_energy_and_motion": "O 96%; stretches V–O"}, {"frequency_cm-1": 473, "symmetry": "Eg", "kinetic_energy_and_motion": "O 95%"}, {"frequency_cm-1": 588, "symmetry": "A1g", "kinetic_energy_and_motion": "O 100%; stretches Mo–O and V–O"}, {"frequency_cm-1": 589, "symmetry": "B2g", "kinetic_energy_and_motion": "O 98%; stretches Mo–O and V–O"}, {"frequency_cm-1": 639, "symmetry": "A1g", "kinetic_energy_and_motion": "O 98%; stretches Mo–O and V–O"}, {"frequency_cm-1": 694, "symmetry": "B2g", "kinetic_energy_and_motion": "O 99%; stretches V–O"}], "optical_modes_by_where_symmetry_allows_them": {"Raman": "4A1g + 2B1g + 4B2g + 6Eg", "infrared": "4A2u + 8Eu", "neither Raman nor infrared": "A1u + 2A2g + 5B1u + B2u"}}, "structure": {"cell": {"a": 4.527, "c": 9.125}, "sites": [["V", "4e", 0, 0, 0.334], ["Mo", "2a", 0, 0, 0], ["O", "4f", 0.304, 0.304, 0], ["O", "8j", 0.2991, 0.2991, 0.3311]], "relaxed_in": "r²SCAN+U (U = 1 eV on V and 2.7 eV on Mo)", "starting_structure": "a guess, made by putting other elements into another crystal's structure, and relaxing or resizing it with learned potentials"}, "ground_state": {"method": "r²SCAN+U", "program": "dft", "energy_above_hull_meV_per_atom": 11, "magnetic_order": "ferromagnetic"}, "notes_on_the_results": {"notes": ["In frozen waves, with the same functional and other k-points, the mode nearest to the one at 331i cm⁻¹ lies at 347i, so that frequency is doubtful.", "In frozen waves, with the same functional and other k-points, the mode nearest to the one at 226 cm⁻¹ lies at 211, so that frequency is doubtful.", "In r²SCAN+U the crystal has no gap, so any laser would be in resonance.", "An imaginary frequency means that in r²SCAN+U the crystal would distort along that vibration. Moving the atoms along the vibration at 331i cm⁻¹ would lower the space group to P2_1/c or C2/m, or further, depending on how its components are combined.", "Its harmonic spectrum, by frozen waves, has a mode of 386i cm⁻¹ at Γ, so the crystal may distort at 0 K, and all of this is for the undistorted structure. With a Hubbard U, so large an imaginary mode, beside unusually noisy force constants, may mean that the electrons' calculated state is itself unstable, or nearly so, to an order of charges or orbitals that its cell or symmetry leaves out. It then doesn't show that the real crystal distorts. The numbers here are for that same state, and may be far off. r²SCAN can invent an imaginary mode in a magnetic metal: in our test it gave a stable ferromagnet (hcp Co) a large one, in two programs.", "The remaining notes are on the crystal's structure and ground state.", "The gap depends on the magnetic order: on the k-points of the final runs in r²SCAN+U, an order with opposed spins at +13.8 meV per V or Mo atom has a gap of about 0.3 eV, where the given order has none.", "The crystal comes out as a metal with its U, which suits insulators: a U favours moments, and an order of charges or orbitals that would open a gap can be missed."]}, "run_times": {"this_property": ["r²SCAN+U finite-difference Γ-point phonons with their ground state (18 atoms, 486 k-points, spin-polarised): 26 min on 16 vCPUs (AMD EPYC)."]}}